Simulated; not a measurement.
{"formula": "Ti4W2C3As3", "space_group": "C2/c", "property": "relaxed structure and formation energy", "method": {"name": "r²SCAN", "program": "dft", "known_error": "On compounds other than oxides and halides in our tests, it missed measured formation enthalpies by 0.06 eV per atom and volumes by 1.6% on average. Its competing phases and elements may have used any of our builds. Put on one zero, their energies agreed within 0.13 meV per atom in nine of ten, but about one magnetic run in fifty ended in another state."}, "notes": ["A learned potential took the relaxation's first steps, and DFT finished it. No distortion of lower symmetry was looked for, except any that an order of spins or orbitals brings, so the crystal may be unstable against one.", "The values with spin–orbit coupling rest on a further run, with no atom moved. All the others leave it out.", "The hull is built from a list of measured and predicted phases of these elements, in the same method. Most of those were relaxed by a learned potential and then loosely by DFT, which in a few left the potential's cell as it was.", "In our tests the cohesive energies of 22 transition metals missed by 0.4 eV per atom on average, and a compound carries its elements' errors in proportion.", "The states at the Fermi level are averaged over about 0.1 eV.", "A label such as Ti1 counts that element's sites, in the structure's order.", "The formation energy is relative to ω-Ti (lower in r²SCAN than its usual form), bcc W, graphite and black As (not its usual form).", "Our list of phases has no other structure of this formula, so none was compared."], "values": {"formation_energy_eV_per_atom": -0.756, "energy_above_hull_meV_per_atom": 8, "cohesive_energy_eV_per_atom": 6.27, "band_gap_eV": 0.0, "states_at_fermi_level_per_eV_per_atom": 0.3, "unenhanced_sommerfeld_coefficient_mJ_per_K2_per_mol_of_atoms": 0.7, "density_g_per_cm3": 8.59, "volume_Å3_per_atom": 13.2, "magnetic_order": "none", "formation_energy_with_spin_orbit_eV_per_atom": -0.747, "band_gap_with_spin_orbit_eV": 0.0, "states_at_fermi_level_with_spin_orbit_per_eV_per_atom": 0.3, "dimensions_of_bonding": 3, "is_polar": false, "nearest_neighbours_Å": {"W–C": 2.09, "Ti–C": 2.15, "Ti–As": 2.57}, "neighbours": {"Ti1 and Ti2": "3 C at 2.15 to 2.20 Å, 3 As at 2.57 to 2.61 Å, 4 W (1 at 2.85 and 3 at 3.20 to 3.29 Å) and 5 Ti at 2.93 to 3.28 Å [TiC₃As₃ octahedron, angles 78 to 95°]", "W": "3 C (1 at 2.09 and 2 at 2.16 Å), 3 As (1 at 2.63, 1 at 2.64 and 1 at 2.68 Å), 1 W at 2.81 Å and 8 Ti (2 at 2.85 and 6 at 3.20 to 3.29 Å) [WC₃As₃ octahedron, angles 74 to 100°]", "C1": "2 W at 2.09 Å and 4 Ti (2 at 2.19 and 2 at 2.20 Å)", "C2": "4 Ti (2 at 2.15, 1 at 2.19 and 1 at 2.20 Å) and 2 W at 2.16 Å", "As1 and As2": "4 Ti at 2.57 to 2.61 Å and 2 W at 2.63 to 2.68 Å"}, "lowest_mixture_of_other_formulas": [{"formula": "TiAs", "space_group": "P6_3/mmc", "share_of_atoms": 0.5, "formation_energy_eV_per_atom": -1.06, "structure_is_from": "the Materials Project"}, {"formula": "TiW2C3", "space_group": "R-3m", "share_of_atoms": 0.5, "formation_energy_eV_per_atom": -0.467, "structure_is_from": "our own calculations"}], "energy_above_that_mixture_meV_per_atom": 8}, "structure": {"cell": {"a": 9.697, "b": 5.612, "c": 12.084, "beta": 105.49}, "sites": [["Ti", "8f", 0.1159, 0.0796, 0.0974], ["Ti", "8f", 0.2157, 0.0855, 0.4025], ["W", "8f", 0.0577, 0.4138, 0.9127], ["C", "4c", 0.25, 0.25, 0], ["C", "8f", 0.0844, 0.2462, 0.4999], ["As", "4e", 0, 0.9128, 0.25], ["As", "8f", 0.1652, 0.4183, 0.2505]], "relaxed_in": "r²SCAN", "before_relaxation": {"source": "a calculated one from the Open Quantum Materials Database", "space_group": "C2/c", "cell": {"a": 9.699, "b": 5.607, "c": 12.201, "beta": 105.35}, "sites": [["Ti", "8f", 0.1156, 0.0792, 0.0968], ["Ti", "8f", 0.2157, 0.086, 0.4032], ["W", "8f", 0.0581, 0.4133, 0.9127], ["C", "4c", 0.25, 0.25, 0], ["C", "8f", 0.0839, 0.2477, 0.4999], ["As", "4e", 0, 0.9145, 0.25], ["As", "8f", 0.1658, 0.4181, 0.2503]]}}, "notes_on_the_results": {"notes": ["Through its 3 C and 3 As, each Ti shares a face with 1 Ti, edges with 5 Ti and 4 W, and corners with 5 Ti (Ti–C/As–Ti 136 to 180°) and 4 W. Through its 3 C and 3 As, W shares a face with 1 W, edges with 8 Ti and 1 W, and corners with 8 Ti and 1 W (W–C–W 180°).", "No lower state came from starting with parallel spins."]}, "run_times": {"relaxation_and_ground_state": ["The learned potential PET-MAD, first guess at the structure, which DFT may not use (24 atoms): 12 s on 4 vCPUs (AMD EPYC).", "r²SCAN single point (24 atoms, 32 k-points, spin-polarised): 19 s on 4 vCPUs (AMD EPYC).", "r²SCAN single point, 4 runs (24 atoms): from 14 s (120 k-points, light settings) to 22 s (288 k-points) on 16 vCPUs (AMD EPYC), summing to 75 s.", "r²SCAN relaxation (24 atoms, 144 k-points, 6 steps): 24 s on 16 vCPUs (AMD EPYC).", "r²SCAN single point with band energies (24 atoms, 144 k-points, bands at 219 k-points): 49 s on 16 vCPUs (AMD EPYC).", "r²SCAN single point with density of states (24 atoms, 64 k-points, 512-point k-mesh for the density of states): 68 s on 16 vCPUs (Intel Xeon).", "r²SCAN+SOC single point with density of states (24 atoms, 64 k-points, 512-point k-mesh for the density of states): 89 s on 16 vCPUs (AMD EPYC).", "Together these used 83 vCPU-minutes."]}}